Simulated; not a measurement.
{"formula": "Ag2Ga2GeO6", "space_group": "C2/m", "property": "refractive index and optical absorption", "method": {"name": "r²SCAN by independent particles, moved to HSE06's gap, without excitons, local fields, phonons or spin–orbit coupling", "program": "dft", "known_error": "In our tests on 54 crystals with direct gaps over 1.2 eV, it missed the refractive index measured below the gap by 3% on average, while Abbe numbers were about a quarter too high, and absorption near the edge was often only half the measured."}, "notes": ["The onsets share the error of HSE06's gap. In our tests on 80 compounds of Cu or Ag, HSE06 missed the measured gap by 0.35 eV on average, and was usually too narrow.", "The remaining notes are on the crystal's structure and ground state.", "r²SCAN puts Cu's and Ag's filled d levels too high, so such a compound's gap is typically 0.8 to 1.5 eV too narrow, and can close."], "values": {"refractive_index_at_long_wavelengths": 1.98, "electronic_permittivity": 3.9, "refractive_index_at_589_nm": 2.02, "refractive_index_at_589_nm_by_polarisation": {"perpendicular to the ab plane": 2.0, "along a": 2.03, "along b": 2.03}, "birefringence_at_long_wavelengths": 0.026, "birefringence_at_589_nm": 0.027, "abbe_number": null, "onset_of_direct_absorption_at_1_per_μm_eV": 4.26, "onset_above_band_gap_eV": 1.82, "onset_of_direct_absorption_at_10_per_μm_eV": 5.1, "direct_absorption_at_589_nm_per_μm": 0, "efficiency_of_an_ideal_solar_cell_0.5_μm_thick_by_direct_absorption_percent": 0.1}, "structure": {"cell": {"a": 5.076, "b": 8.806, "c": 6.344, "beta": 101.43}, "sites": [["Ag", "4g", 0, 0.1659, 0], ["Ga", "4h", 0, 0.3377, 0.5], ["Ge", "2c", 0, 0, 0.5], ["O", "4i", 0.3538, 0, 0.6552], ["O", "8j", 0.1175, 0.1634, 0.3379]], "relaxed_in": "r²SCAN", "starting_structure": "a calculated one from the Alexandria database"}, "ground_state": {"method": "r²SCAN", "program": "dft", "energy_above_hull_meV_per_atom": 53, "magnetic_order": "none"}, "notes_on_the_results": {"notes": ["Every transition is moved up by 1.02 eV, which makes the least direct gap 2.51 eV, as in HSE06. The band gap in HSE06 is 2.44 eV, and without phonons nothing is absorbed between the two.", "The transition across r²SCAN's least direct gap, at Γ, is forbidden or nearly so: its Kane energy 2|p|²/m is under 0.01 eV. The first transition at that point whose mean Kane energy is 1 eV or more lies 2.21 eV higher.", "Direct absorption that is under 1 per μm, but can still matter in a thick piece, begins at the least direct gap of 2.51 eV.", "Some polarisation reaches 1 per μm at 4.09 eV, and at 4.38 eV all of them do, a spread of 0.29 eV. The first polarisation lies at 36° from c and the last at 47° from a, 89° apart.", "Up to 10 eV, the mean ε₂, smoothed, has a peak of 5.1 at 6.6 eV.", "The mean index rises by 0.0346 from 656 to 486 nm, for an Abbe number of 29.5, which doesn't count, since the crystal absorbs at or near those wavelengths.", "Sunlight (AM1.5G) offers 6.9 mA/cm² above the band gap of 2.44 eV, of which a film 500 nm thick on a mirror, with no reflection at its front, absorbs 0.1 by direct transitions. With only the radiative loss of a perfect absorber with that gap, a film's efficiency would be 0.1%."]}, "run_times": {"this_property": ["HSE06 single point with band energies (11 atoms, 108 k-points, bands at 1 k-point): 29 s on 16 vCPUs (AMD EPYC).", "r²SCAN single point with independent-particle optics, 2 runs (11 atoms, 120 k-points): 17 s (1 k-point for the optics, 15 empty bands) and 6.5 min (32 empty bands) on 4 vCPUs (AMD EPYC).", "Together these used 35 vCPU-minutes."]}}